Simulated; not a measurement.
{"formula": "CuAlO2", "space_group": "R-3m", "property": "the electronic and static permittivities, Born charges and optical vibrations at Γ", "method": {"name": "the dielectric response, starting from the crystal as relaxed in r²SCAN+D4", "program": "our DFT code", "run_in": "r²SCAN+D4", "as_run": ["Our DFT code calculated the response to a field by perturbation theory in r²SCAN, and the vibrations at Γ from displacements in r²SCAN+D4, for the relaxed crystal."], "by_quantity": ["birefringence: r²SCAN, of the electrons alone, at long wavelengths; in size", "electronic permittivity: r²SCAN", "refractive index: r²SCAN, of the electrons alone, at long wavelengths"], "in_general": "Perturbation theory gives the electronic permittivity and, except in most magnets, the Born charges. Where it can't take the ground state's functional, another stands in. Harmonic vibrations give the ions' part. Against measurements, r²SCAN's electronic permittivity was typically 5% off (HSE06's 2%), at worst 31% high or 66% low, and the top frequency 3%. Across 120 crystals, r²SCAN's static permittivity was typically 4% off below 20, and 21% above. Our DFT code gives the electrons' response and force constants. A repeat uses VASP. Our own scripts take slopes where runs give only forces or Berry phases, impose symmetry and sum rules, find the modes, and apply Gonze and Lee's formulas."}, "notes": ["Our DFT code calculated the response to a field by perturbation theory in r²SCAN, and the vibrations at Γ from displacements in r²SCAN+D4, for the relaxed crystal."], "values": {"electronic_permittivity": "5.27 (in r²SCAN)", "static_permittivity": 9.0, "refractive_index": "2.296 (in r²SCAN)", "birefringence": "0.365 (in r²SCAN)", "lowest_optical_vibration_at_Γ_in_cm⁻¹": 157, "highest_vibration_at_Γ_without_the_longitudinal_shift_in_cm⁻¹": 780, "highest_vibration_at_Γ_with_the_longitudinal_shift_in_cm⁻¹": 889}, "structure": {"cell": {"a": 2.835, "c": 16.914}, "sites": [["Cu", "3a", 0, 0, 0], ["Al", "3b", 0, 0, 0.5], ["O", "6c", 0, 0, 0.1097]], "relaxed_in": "r²SCAN+D4", "starting_structure": "a calculated one from the Materials Project"}, "notes_on_the_results": {"notes": ["Electronic permittivity ε∞, with the ions held: 5.81 in the plane of a and b and 4.19 along c, with a mean of 5.27. Well below the gap and above the vibrations, the mean gives a refractive index of 2.296, and the birefringence is 0.365, with the lower index for a field along c.", "Born charges in e, as means over directions: Cu +1.08 (principal values +0.86, +0.86 and +1.52), Al +3.03, O −2.06.", "Static permittivity, with the ions free and the cell held: 10.2 in the plane of a and b and 6.68 along c, with a mean of 9.03. Of the 3.76 that the ions add to the mean, 2.64 comes from the vibration at 514 cm⁻¹ (kinetic energy 51% O and 49% Al) and 0.83 from that at 704 cm⁻¹ (63% O and 34% Al). The lowest vibration that adds 0.1 or more is at 157 cm⁻¹ (48% Cu, 29% Al and 23% O), and adds 0.29. The polar vibrations' mean frequency, weighted by what each adds and taken over inverse squares, is 401 cm⁻¹.", "Optical vibrations at Γ, without the longitudinal shift, in cm⁻¹: 157* (×2), 431 (×2), 470*, 514* (×2), 704*, 780. Those marked * are infrared-active. The lowest one's kinetic energy is 48% Cu, 29% Al and 23% O, and the highest one's 100% O. With the field that a long polar wave brings, the highest frequency in any direction is 889 cm⁻¹, and that vibration's kinetic energy is 63% O and 33% Al."]}, "run_times": {"this_calculation": ["Our DFT code, r²SCAN+D4 finite-difference Γ-point phonons with their ground state (4 atoms, 400 k-points): 24 s on 4 vCPUs (Intel Xeon).", "Our DFT code, r²SCAN DFPT permittivity and Born charges with their ground state (4 atoms, 400 k-points, 400-point k-mesh for the density and further k-points of its own for the field's response): 16 s on 4 vCPUs (Intel Xeon).", "Together these used 2.7 vCPU-minutes."]}}